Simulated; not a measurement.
{"formula": "CeFeO3", "space_group": "Pnma", "property": "electric field gradients and quadrupole couplings", "method": {"name": "r²SCAN+U (U = 1 eV on Ce and 2.5 eV on Fe)", "program": "dft", "known_error": "In our tests on 74 crystals, none a known magnet or with a U, 83 quadrupole couplings lay typically 10% from the measured ones, but small ones can be far off, and in four salts with nearly degenerate d orbitals Fe's Mössbauer splittings were mostly 1.6 to 3 times too large."}, "notes": ["The gradients are for atoms at rest. Vzz is the tensor's principal value of largest size. A coupling is the size of eQVzz/h, for the isotope's tabulated quadrupole moment Q (Stone, IAEA, INDC(NDS)-0833, 2021). A site's number counts its element's sites in the structure's order.", "Spin–orbit coupling is left out, which can move the gradients at and beside Ce. In our tests it moved some heavy elements' by next to nothing, and Bi's in Bi₂Se₃ by over half.", "The remaining notes are on the crystal's structure and ground state.", "In our tests on oxides, the gap in r²SCAN with a U missed measured ones by 0.5 eV on average, and was about as often too wide as too narrow.", "r²SCAN+U can choose the wrong magnetic order, or give one to a crystal that really has none."], "caution": "Some of these results are doubtful; see the notes after them.", "structure": {"cell": {"a": 5.611, "b": 7.835, "c": 5.499}, "sites": [["Ce", "4c", 0.0385, 0.25, 0.4916], ["Fe", "4a", 0, 0, 0], ["O", "4c", 0.4789, 0.25, 0.5821], ["O", "8d", 0.2088, 0.5434, 0.7081]], "relaxed_in": "r²SCAN+U (U = 1 eV on Ce and 2.5 eV on Fe)", "starting_structure": "a calculated one from the Open Quantum Materials Database"}, "values": {"sites": {"Ce": {"Vzz_1e21_V_per_m2": null}, "Fe": {"Vzz_1e21_V_per_m2": -0.52, "asymmetry": 0.88}, "O1": {"Vzz_1e21_V_per_m2": 4.05, "asymmetry": 0.21, "Vzz_axis": "along b", "isotope": "17O", "quadrupole_coupling_size_MHz": 2.51, "highest_NQR_line_MHz": 0.746}, "O2": {"Vzz_1e21_V_per_m2": 3.94, "asymmetry": 0.5, "Vzz_axis": "at 14° to its shortest bond (to Fe)", "isotope": "17O", "quadrupole_coupling_size_MHz": 2.44, "highest_NQR_line_MHz": 0.7}}}, "ground_state": {"method": "r²SCAN+U", "program": "dft", "energy_above_hull_meV_per_atom": 8, "magnetic_order": "ferrimagnetic", "kind_of_order_is_decided_in_this_method": false}, "notes_on_the_results": {"notes": ["In 10²¹ V/m², Vzz comes out as −9.63 (asymmetry 0.49) at Ce. That isn't given as a value, since the f shell may be partly filled, and this calculation can't be relied on for which of its orbitals are filled.", "By Löwdin's projections, O1's p orbital along the axis of Vzz holds 1.66 electrons, and the two across it 1.70 each on average; O2's p orbital along the axis of Vzz holds 1.66 electrons, and the two across it 1.71 each on average. These counts move charge from anions to cations, so they compare only between sites with like neighbours, and to about 0.03 electron. In our tests an imbalance of under 0.2 electron followed the gradient poorly.", "The gradients are those of the magnetic state, whose order, uneven filling of the orbitals or slight distortion can give a site a gradient or an asymmetry that the structure's symmetry forbids. Where it makes a site's atoms differ, the largest is given. Vzz runs from −0.52 to +0.46 at Fe. An NQR line leaves out the hyperfine field of that order, which would split it.", "Where the asymmetry is near 1, Vzz's sign and axis say little.", "The remaining notes are on the crystal's structure and ground state.", "Learned potentials relaxed some other structures of this formula and put them higher, and DFT didn't calculate them, so one may still be lower.", "The lowest calculated mixture of competing phases rests on the fitted energy of Fe, with which that metal's compounds are usually off by 0.1 eV for each of its atoms, and seldom by over 0.3. Alloys and other metal-rich compounds of Fe are left out in r²SCAN+U, and one of them might lower the mixture.", "The magnetic order is undecided, since the lowest states are too close to rank with confidence.", "The gap depends on the order: in r²SCAN+U and on the same k-points, another state, with opposed spins and no net moment, has a gap that is 0.06 eV wider.", "The electrons with a U may settle in several states, and this is the lowest that a search found in this cell."]}, "run_times": {"this_property": ["r²SCAN+U single point with electric field gradients (20 atoms, 150 k-points, spin-polarised): 2.3 min on 16 vCPUs (Intel Xeon).", "r²SCAN+U single point (20 atoms, 150 k-points, spin-polarised): 45 s on 16 vCPUs (AMD EPYC).", "Together these used 49 vCPU-minutes."]}}